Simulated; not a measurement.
{"material": "amorphous Pr₂Si₂O₇ on GaP", "family": "amorphous insulators on silicon, germanium and other cubic channels", "design": {"channel": "GaP", "host": "Pr", "guest": "Si", "share": 0.5, "nitrogen": 0}, "what": "one periodic stack of amorphous Pr₂Si₂O₇ and GaP(001), with two interfaces", "formula": "Ga48Pr22O89P40Si22", "method": "A stack is periodic, with two abrupt interfaces on GaP(001), and has no native oxide, interlayer, hydrogen or fixed charge. Both of the channel's faces end in Ga. The insulator has just enough extra anions to take the electrons of the faces' cut bonds. The insulator was melted and quenched between the faces by the learned potential PET-MAD, with every mass set to 25 u, under restraints that keep the channel whole, its back bonds free of anions, the anions apart and the film unpolarised. Then r²SCAN relaxed it for up to about eight steps at one k-point, with the channel's inner planes held, and lined up the two sides by the potentials at their atoms. The insulator's edges are medians over 6 cells of the glass alone, which PET-MAD quenched and r²SCAN relaxed. They are from PBE0 with 1/ε∞ of exact exchange, in one snapshot of PET-MAD's zero-point and 300 K vibrations. The channel's edges are HSE06's at r²SCAN's lattice, with the valence edge raised as spin–orbit coupling raises r²SCAN's. The code is our DFT code, but for the channel's lattice and spin–orbit shift and the glass's ε∞, which are VASP's.", "check_against_measurements": {"summary": "This method failed its check, against internal photoemission from one group on 12 channels and photoemission from seven groups on silicon. Between channels, a change in the insulator's conduction edge over the channel's valence edge was 0.68 eV off (root mean square), where 0.5 was allowed and predicting no change gives 0.70. A change of insulator was 0.69 eV off for electrons, against 0.64, and 0.87 for holes, against 0.92. Without silica, both were about twice as far off as predicting no change. Against internal photoemission, the conduction edges of insulators other than silica lay 0.5 eV too low on silicon, on average, and 0.5 eV too high on germanium. Barriers for holes were 0.7 eV too high on average, and Al₂O₃'s and HfO₂'s on silicon 0.9 to 2.3 eV too high. Nine of the alloy channels weren't compared, SiGe among them. The channel's gap, which the barrier for electrons subtracts, is unchecked, as are the density, the permittivity and the bonds.", "properties": {}}, "known_limit": "Where our DFT code holds a lanthanide's 4f shell in the core, it uses pslibrary's PAW files with an added f projector. That projector was set by agreement with VASP, so a repeat in VASP isn't wholly independent.", "caveats": ["The potential feels no long-range field, and it sets where the ions near the interface end up, and so the interface's dipole. Melting eight pairs again in r²SCAN moved their mean barriers by up to 0.7 eV, and the standard errors leave that out.", "A stack has a gap if r²SCAN gives it over 0.3 eV at its one k-point. The others are averaged in, and the mean is unsound if they are the majority.", "The learned potential treated Pr as La. DFT has Pr with its 4f shell in the core, so the edges leave out any 4f levels.", "By our own rule, a cell is partly crystallised if its cations' strongest Bragg peak is over half a perfect crystal's. Glassy ones have 0.15 to 0.4 of it, and some lie between.", "The hybrid's gaps of these glasses can miss those of real films by about 2 eV either way. Silica's is 9.9 eV against a measured 8.9 (Afanas'ev and Stesmans, 2000)."], "this_stack": {"electron_barrier_ev": 1.592, "hole_barrier_ev": 2.935, "r2scan_gap_at_one_k_point_ev": 2.404}, "mean_of_all_stacks": {"electron_barrier_ev": 2.136, "hole_barrier_ev": 2.391, "percent_with_a_gap": 100.0}, "partly_crystallised": false, "strongest_bragg_peak_of_the_cations": 0.254, "mean_atom_of_the_channel_faces": {"bonds_to_insulator_anions": 2.0, "bonds_to_insulator_cations": 0.0, "bonds_along_the_face": 0.0, "share_with_under_four_bonds": 0.0}, "largest_force_left_ev_angstrom": 0.086, "quench_ps": 14.1, "structure_from_learned_potential": {"lattice_angstrom": [[10.9, 0.0, 0.0], [0.0, 10.9, 0.0], [0.0, 0.0, 32.496]], "sites_fractional": [["Ga", 0.9847, 0.9708, 0.4178], ["Ga", 0.2558, 0.2757, 0.4215], ["Ga", 0.0016, 0.4778, 0.4083], ["Ga", 0.2525, 0.7614, 0.42], ["Ga", 0.4865, 0.9816, 0.4232], ["Ga", 0.765, 0.2542, 0.4125], ["Ga", 0.4826, 0.4758, 0.424], ["Ga", 0.7615, 0.765, 0.4261], ["P", 0.1378, 0.3684, 0.3702], ["P", 0.3717, 0.1232, 0.383], ["P", 0.1266, 0.8717, 0.3755], ["P", 0.3771, 0.6238, 0.382], ["P", 0.6198, 0.3733, 0.379], ["P", 0.8758, 0.11, 0.3758], ["P", 0.6213, 0.8663, 0.381], ["P", 0.8723, 0.6268, 0.3805], ["Ga", 0.9988, 0.2435, 0.3346], ["Ga", 0.2512, 0.0031, 0.3362], ["Ga", 0.9969, 0.7458, 0.3355], ["Ga", 0.2563, 0.5058, 0.3343], ["Ga", 0.4966, 0.2454, 0.337], ["Ga", 0.7439, 0.9924, 0.3356], ["Ga", 0.4993, 0.746, 0.3367], ["Ga", 0.7483, 0.5009, 0.3369], ["P", 0.125, 0.125, 0.2935], ["P", 0.375, 0.375, 0.2935], ["P", 0.125, 0.625, 0.2935], ["P", 0.375, 0.875, 0.2935], ["P", 0.625, 0.125, 0.2935], ["P", 0.875, 0.375, 0.2935], ["P", 0.625, 0.625, 0.2935], ["P", 0.875, 0.875, 0.2935], ["Ga", 0.0, 0.0, 0.2516], ["Ga", 0.25, 0.25, 0.2516], ["Ga", 0.0, 0.5, 0.2516], ["Ga", 0.25, 0.75, 0.2516], ["Ga", 0.5, 0.0, 0.2516], ["Ga", 0.75, 0.25, 0.2516], ["Ga", 0.5, 0.5, 0.2516], ["Ga", 0.75, 0.75, 0.2516], ["P", 0.125, 0.375, 0.2096], ["P", 0.375, 0.125, 0.2096], ["P", 0.125, 0.875, 0.2096], ["P", 0.375, 0.625, 0.2096], ["P", 0.625, 0.375, 0.2096], ["P", 0.875, 0.125, 0.2096], ["P", 0.625, 0.875, 0.2096], ["P", 0.875, 0.625, 0.2096], ["Ga", 0.0, 0.25, 0.1677], ["Ga", 0.25, 0.0, 0.1677], ["Ga", 0.0, 0.75, 0.1677], ["Ga", 0.25, 0.5, 0.1677], ["Ga", 0.5, 0.25, 0.1677], ["Ga", 0.75, 0.0, 0.1677], ["Ga", 0.5, 0.75, 0.1677], ["Ga", 0.75, 0.5, 0.1677], ["P", 0.125, 0.125, 0.1258], ["P", 0.375, 0.375, 0.1258], ["P", 0.125, 0.625, 0.1258], ["P", 0.375, 0.875, 0.1258], ["P", 0.625, 0.125, 0.1258], ["P", 0.875, 0.375, 0.1258], ["P", 0.625, 0.625, 0.1258], ["P", 0.875, 0.875, 0.1258], ["Ga", 0.0028, 0.0024, 0.0831], ["Ga", 0.2493, 0.2512, 0.0838], ["Ga", 0.9992, 0.5012, 0.088], ["Ga", 0.2563, 0.7484, 0.0832], ["Ga", 0.5056, 0.9939, 0.0822], ["Ga", 0.7531, 0.2456, 0.0815], ["Ga", 0.5013, 0.4985, 0.0818], ["Ga", 0.7487, 0.7476, 0.0834], ["P", 0.1243, 0.3892, 0.0461], ["P", 0.3715, 0.1179, 0.0426], ["P", 0.1386, 0.8835, 0.0425], ["P", 0.3719, 0.6207, 0.0371], ["P", 0.6319, 0.377, 0.0388], ["P", 0.8841, 0.1214, 0.0372], ["P", 0.6337, 0.8685, 0.0368], ["P", 0.8766, 0.6167, 0.046], ["Ga", 0.0043, 0.2732, 0.002], ["Ga", 0.2736, 0.9835, 0.9948], ["Ga", 0.0093, 0.747, 0.0119], ["Ga", 0.2, 0.5378, 0.9989], ["Ga", 0.5069, 0.2351, 0.0054], ["Ga", 0.791, 0.9659, 0.9955], ["Ga", 0.4917, 0.7521, 0.9963], ["Ga", 0.7919, 0.4736, 0.9987], ["O", 0.277, 0.0433, 0.8608], ["Si", 0.1418, 0.576, 0.4892], ["O", 0.4015, 0.1973, 0.6395], ["O", 0.2163, 0.7415, 0.8825], ["O", 0.571, 0.0068, 0.6079], ["O", 0.406, 0.2833, 0.9611], ["O", 0.3503, 0.8203, 0.8213], ["O", 0.1904, 0.6284, 0.8121], ["O", 0.4936, 0.9714, 0.763], ["O", 0.0116, 0.9614, 0.6279], ["O", 0.6129, 0.1294, 0.9798], ["O", 0.0609, 0.1333, 0.5328], ["Si", 0.2185, 0.7588, 0.8334], ["O", 0.065, 0.7564, 0.588], ["Si", 0.6831, 0.5742, 0.4909], ["O", 0.2333, 0.4445, 0.9506], ["O", 0.0557, 0.4858, 0.6581], ["Si", 0.5026, 0.0384, 0.7187], ["O", 0.9051, 0.7329, 0.7954], ["Si", 0.1717, 0.5776, 0.6633], ["Pr", 0.1725, 0.9152, 0.6829], ["O", 0.2049, 0.8468, 0.5218], ["O", 0.9117, 0.9843, 0.7951], ["Si", 0.3943, 0.4803, 0.7163], ["O", 0.3603, 0.0999, 0.7145], ["Si", 0.3805, 0.3752, 0.8029], ["O", 0.0708, 0.9952, 0.467], ["Pr", 0.1699, 0.5132, 0.8811], ["Si", 0.6346, 0.6007, 0.923], ["Si", 0.2589, 0.2971, 0.9528], ["O", 0.3269, 0.9344, 0.6266], ["Si", 0.7107, 0.4462, 0.5731], ["Si", 0.6409, 0.131, 0.4931], ["O", 0.503, 0.7824, 0.6126], ["O", 0.1086, 0.853, 0.815], ["Pr", 0.8648, 0.1002, 0.8694], ["O", 0.7123, 0.0692, 0.5325], ["O", 0.8032, 0.2589, 0.827], ["O", 0.5272, 0.6919, 0.9415], ["O", 0.1863, 0.209, 0.6743], ["O", 0.7727, 0.5201, 0.7987], ["Si", 0.9511, 0.8324, 0.6097], ["O", 0.8047, 0.1955, 0.6406], ["O", 0.257, 0.5274, 0.7026], ["O", 0.3663, 0.3758, 0.4477], ["O", 0.504, 0.2931, 0.8059], ["O", 0.7145, 0.6647, 0.8865], ["Pr", 0.0862, 0.4572, 0.5827], ["O", 0.1497, 0.6982, 0.4597], ["O", 0.9105, 0.8742, 0.8637], ["Pr", 0.7382, 0.6121, 0.6755], ["O", 0.402, 0.3377, 0.7021], ["O", 0.9692, 0.565, 0.8861], ["Si", 0.1401, 0.1049, 0.4917], ["Pr", 0.4938, 0.289, 0.8861], ["O", 0.4325, 0.8727, 0.5305], ["O", 0.5277, 0.0501, 0.9061], ["Si", 0.3221, 0.915, 0.5009], ["O", 0.094, 0.6485, 0.9745], ["O", 0.8976, 0.3687, 0.9726], ["O", 0.0629, 0.1675, 0.7965], ["Si", 0.1982, 0.1025, 0.8988], ["O", 0.9058, 0.3437, 0.4215], ["Pr", 0.6364, 0.8752, 0.5548], ["O", 0.6782, 0.566, 0.5421], ["Pr", 0.4634, 0.7539, 0.7565], ["O", 0.5059, 0.9264, 0.6837], ["O", 0.7462, 0.3853, 0.7009], ["O", 0.054, 0.1123, 0.8926], ["O", 0.7042, 0.7194, 0.4788], ["O", 0.7573, 0.9937, 0.9376], ["O", 0.3857, 0.8682, 0.9748], ["Pr", 0.2162, 0.154, 0.5961], ["O", 0.3909, 0.4838, 0.7671], ["O", 0.249, 0.3289, 0.5648], ["O", 0.0227, 0.592, 0.5201], ["Pr", 0.3943, 0.8798, 0.9034], ["Si", 0.1086, 0.3122, 0.7936], ["Pr", 0.9591, 0.2935, 0.6798], ["Si", 0.4787, 0.9182, 0.6329], ["O", 0.7912, 0.4921, 0.4739], ["O", 0.7508, 0.2029, 0.467], ["O", 0.1496, 0.2244, 0.463], ["O", 0.0838, 0.0125, 0.7389], ["O", 0.4995, 0.5724, 0.7023], ["O", 0.5953, 0.4665, 0.9046], ["Si", 0.9796, 0.0849, 0.7641], ["Si", 0.6457, 0.094, 0.9333], ["O", 0.2444, 0.017, 0.9378], ["O", 0.5861, 0.0148, 0.4666], ["O", 0.8791, 0.6068, 0.7314], ["O", 0.8859, 0.8613, 0.4459], ["O", 0.0679, 0.3852, 0.8338], ["Si", 0.7978, 0.6433, 0.7723], ["Pr", 0.2755, 0.0157, 0.7866], ["O", 0.2576, 0.5562, 0.5198], ["O", 0.5478, 0.5285, 0.4743], ["O", 0.245, 0.5755, 0.6204], ["O", 0.261, 0.288, 0.7903], ["Pr", 0.9257, 0.3435, 0.4912], ["O", 0.599, 0.1468, 0.7132], ["Si", 0.3311, 0.2162, 0.6824], ["O", 0.2556, 0.2462, 0.9042], ["Pr", 0.0828, 0.5965, 0.7511], ["O", 0.282, 0.061, 0.5037], ["O", 0.8856, 0.1674, 0.7391], ["O", 0.1256, 0.7056, 0.6827], ["Pr", 0.8137, 0.4455, 0.865], ["O", 0.0644, 0.381, 0.7519], ["O", 0.9042, 0.845, 0.9807], ["Pr", 0.2946, 0.748, 0.5792], ["Si", 0.9567, 0.8563, 0.8179], ["O", 0.6789, 0.715, 0.7561], ["O", 0.5848, 0.3675, 0.5777], ["O", 0.7435, 0.4903, 0.6194], ["Pr", 0.7075, 0.2907, 0.7639], ["O", 0.034, 0.2628, 0.6082], ["O", 0.8273, 0.366, 0.5555], ["O", 0.2824, 0.8421, 0.7388], ["O", 0.3583, 0.4314, 0.8481], ["Pr", 0.9935, 0.8105, 0.5114], ["Pr", 0.422, 0.3828, 0.5241], ["Pr", 0.6194, 0.2767, 0.6489], ["O", 0.8614, 0.7563, 0.6399], ["O", 0.8671, 0.8823, 0.5689], ["Pr", 0.8782, 0.1215, 0.5829], ["O", 0.0928, 0.4686, 0.4584], ["O", 0.6987, 0.2084, 0.9053], ["Pr", 0.897, 0.7329, 0.9193], ["O", 0.3528, 0.8803, 0.4515], ["O", 0.5316, 0.2224, 0.5039], ["O", 0.7418, 0.5823, 0.9581], ["O", 0.1529, 0.2219, 0.9759]]}, "structure_after_r2scan": {"lattice_angstrom": [[10.9, 0.0, 0.0], [0.0, 10.9, 0.0], [0.0, 0.0, 32.496]], "sites_fractional": [["Ga", 0.9809, 0.9765, 0.4186], ["Ga", 0.251, 0.2811, 0.422], ["Ga", 0.9988, 0.4825, 0.4086], ["Ga", 0.2486, 0.7685, 0.4209], ["Ga", 0.4858, 0.9881, 0.4248], ["Ga", 0.763, 0.2598, 0.4132], ["Ga", 0.4774, 0.4823, 0.4239], ["Ga", 0.7581, 0.7699, 0.4267], ["P", 0.1348, 0.3727, 0.3702], ["P", 0.3702, 0.128, 0.3841], ["P", 0.124, 0.8778, 0.3761], ["P", 0.3735, 0.6297, 0.3822], ["P", 0.6168, 0.3775, 0.3796], ["P", 0.873, 0.1142, 0.3762], ["P", 0.6184, 0.8714, 0.3816], ["P", 0.8702, 0.6314, 0.3808], ["Ga", 0.9983, 0.2446, 0.3347], ["Ga", 0.2524, 0.0052, 0.3365], ["Ga", 0.9976, 0.7478, 0.3358], ["Ga", 0.2566, 0.5072, 0.3344], ["Ga", 0.4967, 0.247, 0.3373], ["Ga", 0.7438, 0.9936, 0.3358], ["Ga", 0.4994, 0.748, 0.3368], ["Ga", 0.7487, 0.502, 0.3372], ["P", 0.125, 0.125, 0.2935], ["P", 0.375, 0.375, 0.2935], ["P", 0.125, 0.625, 0.2935], ["P", 0.375, 0.875, 0.2935], ["P", 0.625, 0.125, 0.2935], ["P", 0.875, 0.375, 0.2935], ["P", 0.625, 0.625, 0.2935], ["P", 0.875, 0.875, 0.2935], ["Ga", 0.0, 0.0, 0.2516], ["Ga", 0.25, 0.25, 0.2516], ["Ga", 0.0, 0.5, 0.2516], ["Ga", 0.25, 0.75, 0.2516], ["Ga", 0.5, 0.0, 0.2516], ["Ga", 0.75, 0.25, 0.2516], ["Ga", 0.5, 0.5, 0.2516], ["Ga", 0.75, 0.75, 0.2516], ["P", 0.125, 0.375, 0.2096], ["P", 0.375, 0.125, 0.2096], ["P", 0.125, 0.875, 0.2096], ["P", 0.375, 0.625, 0.2096], ["P", 0.625, 0.375, 0.2096], ["P", 0.875, 0.125, 0.2096], ["P", 0.625, 0.875, 0.2096], ["P", 0.875, 0.625, 0.2096], ["Ga", 0.0, 0.25, 0.1677], ["Ga", 0.25, 0.0, 0.1677], ["Ga", 0.0, 0.75, 0.1677], ["Ga", 0.25, 0.5, 0.1677], ["Ga", 0.5, 0.25, 0.1677], ["Ga", 0.75, 0.0, 0.1677], ["Ga", 0.5, 0.75, 0.1677], ["Ga", 0.75, 0.5, 0.1677], ["P", 0.125, 0.125, 0.1258], ["P", 0.375, 0.375, 0.1258], ["P", 0.125, 0.625, 0.1258], ["P", 0.375, 0.875, 0.1258], ["P", 0.625, 0.125, 0.1258], ["P", 0.875, 0.375, 0.1258], ["P", 0.625, 0.625, 0.1258], ["P", 0.875, 0.875, 0.1258], ["Ga", 0.0001, 0.0038, 0.0825], ["Ga", 0.2486, 0.252, 0.0835], ["Ga", 0.9966, 0.5036, 0.0871], ["Ga", 0.2529, 0.7503, 0.0831], ["Ga", 0.5025, 0.9964, 0.0818], ["Ga", 0.7512, 0.2478, 0.0806], ["Ga", 0.5005, 0.4992, 0.0816], ["Ga", 0.7471, 0.7489, 0.0828], ["P", 0.1225, 0.389, 0.046], ["P", 0.3695, 0.1211, 0.0415], ["P", 0.1337, 0.8836, 0.042], ["P", 0.3675, 0.62, 0.038], ["P", 0.6305, 0.3804, 0.0378], ["P", 0.8806, 0.1231, 0.036], ["P", 0.6267, 0.8679, 0.0368], ["P", 0.8753, 0.6202, 0.0443], ["Ga", 0.0009, 0.2774, 0.0009], ["Ga", 0.2649, 0.988, 0.9946], ["Ga", 0.0077, 0.7478, 0.0077], ["Ga", 0.1992, 0.5362, 0.9986], ["Ga", 0.5049, 0.2394, 0.0036], ["Ga", 0.7805, 0.9669, 0.9959], ["Ga", 0.4794, 0.7539, 0.9962], ["Ga", 0.7872, 0.4825, 0.996], ["O", 0.2579, 0.0419, 0.8605], ["Si", 0.1337, 0.5865, 0.4898], ["O", 0.3815, 0.2178, 0.6416], ["O", 0.1991, 0.7598, 0.8817], ["O", 0.5496, 0.0343, 0.6102], ["O", 0.4034, 0.2946, 0.9604], ["O", 0.3253, 0.8298, 0.8176], ["O", 0.1538, 0.6443, 0.8138], ["O", 0.4683, 0.9963, 0.7643], ["O", 0.9892, 0.9831, 0.6277], ["O", 0.6114, 0.1352, 0.9778], ["O", 0.0527, 0.1491, 0.5337], ["Si", 0.193, 0.7752, 0.8324], ["O", 0.0509, 0.7806, 0.5878], ["Si", 0.6736, 0.584, 0.4905], ["O", 0.2238, 0.447, 0.9486], ["O", 0.0323, 0.5115, 0.6554], ["Si", 0.4774, 0.0646, 0.7204], ["O", 0.8792, 0.7581, 0.7923], ["Si", 0.1453, 0.6054, 0.6631], ["Pr", 0.149, 0.944, 0.6827], ["O", 0.1962, 0.856, 0.5218], ["O", 0.8895, 0.0074, 0.789], ["Si", 0.3601, 0.5047, 0.7191], ["O", 0.3353, 0.1257, 0.7165], ["Si", 0.3499, 0.3981, 0.807], ["O", 0.0606, 0.0041, 0.469], ["Pr", 0.1413, 0.5429, 0.8863], ["Si", 0.6144, 0.6029, 0.9226], ["Si", 0.2559, 0.3011, 0.9512], ["O", 0.3047, 0.9571, 0.627], ["Si", 0.6944, 0.4532, 0.5718], ["Si", 0.6337, 0.1461, 0.493], ["O", 0.4861, 0.808, 0.615], ["O", 0.0835, 0.8735, 0.8141], ["Pr", 0.8623, 0.1376, 0.8623], ["O", 0.6948, 0.0925, 0.5356], ["O", 0.7725, 0.2955, 0.8248], ["O", 0.5029, 0.6851, 0.9423], ["O", 0.1627, 0.228, 0.673], ["O", 0.7411, 0.5521, 0.7932], ["Si", 0.9329, 0.8541, 0.6077], ["O", 0.7859, 0.2126, 0.6391], ["O", 0.2236, 0.5527, 0.7041], ["O", 0.3563, 0.3878, 0.4474], ["O", 0.4758, 0.3169, 0.807], ["O", 0.6779, 0.6797, 0.8849], ["Pr", 0.0874, 0.4781, 0.5816], ["O", 0.1419, 0.7072, 0.4601], ["O", 0.8776, 0.9093, 0.8589], ["Pr", 0.7177, 0.6327, 0.6722], ["O", 0.3704, 0.364, 0.7031], ["O", 0.9432, 0.6108, 0.8855], ["Si", 0.1309, 0.1157, 0.4925], ["Pr", 0.4844, 0.2931, 0.8843], ["O", 0.4222, 0.8856, 0.5321], ["O", 0.5068, 0.0553, 0.9066], ["Si", 0.3133, 0.9254, 0.5014], ["O", 0.1004, 0.649, 0.9733], ["O", 0.8956, 0.3763, 0.9721], ["O", 0.0233, 0.1957, 0.8], ["Si", 0.1861, 0.1057, 0.8991], ["O", 0.9031, 0.3491, 0.4216], ["Pr", 0.6217, 0.9025, 0.5575], ["O", 0.6664, 0.5738, 0.5414], ["Pr", 0.4407, 0.778, 0.7546], ["O", 0.4804, 0.9528, 0.6853], ["O", 0.7221, 0.4115, 0.6979], ["O", 0.0429, 0.1263, 0.8944], ["O", 0.6973, 0.7286, 0.4791], ["O", 0.7324, 0.9759, 0.9383], ["O", 0.3775, 0.8731, 0.9752], ["Pr", 0.1989, 0.1742, 0.5974], ["O", 0.3544, 0.5044, 0.7698], ["O", 0.2458, 0.3455, 0.5654], ["O", 0.0148, 0.6015, 0.5212], ["Pr", 0.3743, 0.8849, 0.9036], ["Si", 0.0784, 0.3394, 0.7999], ["Pr", 0.9319, 0.3204, 0.6757], ["Si", 0.4576, 0.9439, 0.6344], ["O", 0.781, 0.5016, 0.4727], ["O", 0.7513, 0.209, 0.4681], ["O", 0.1416, 0.2331, 0.4631], ["O", 0.072, 0.0528, 0.7388], ["O", 0.4642, 0.5995, 0.7059], ["O", 0.5916, 0.4669, 0.9026], ["Si", 0.9589, 0.1167, 0.762], ["Si", 0.633, 0.0878, 0.9313], ["O", 0.2287, 0.0159, 0.9378], ["O", 0.583, 0.0226, 0.4689], ["O", 0.8586, 0.6332, 0.7272], ["O", 0.8829, 0.8656, 0.4462], ["O", 0.0347, 0.4013, 0.8424], ["Si", 0.7732, 0.6733, 0.7664], ["Pr", 0.2526, 0.031, 0.7865], ["O", 0.248, 0.5683, 0.5213], ["O", 0.5373, 0.5394, 0.4744], ["O", 0.2286, 0.6012, 0.6221], ["O", 0.2292, 0.3085, 0.7966], ["Pr", 0.9167, 0.3567, 0.4913], ["O", 0.5743, 0.1731, 0.7144], ["Si", 0.3064, 0.2399, 0.6834], ["O", 0.257, 0.2422, 0.9041], ["Pr", 0.0598, 0.6244, 0.7509], ["O", 0.2723, 0.0711, 0.505], ["O", 0.8658, 0.1995, 0.7365], ["O", 0.0991, 0.7345, 0.6813], ["Pr", 0.7952, 0.4871, 0.8584], ["O", 0.0382, 0.415, 0.7592], ["O", 0.8979, 0.8488, 0.9799], ["Pr", 0.2812, 0.7712, 0.5811], ["Si", 0.931, 0.8825, 0.8142], ["O", 0.6576, 0.7454, 0.7483], ["O", 0.5659, 0.3773, 0.5763], ["O", 0.7222, 0.4981, 0.6184], ["Pr", 0.6807, 0.3197, 0.7615], ["O", 0.0184, 0.286, 0.6065], ["O", 0.809, 0.3702, 0.5545], ["O", 0.2545, 0.8634, 0.7374], ["O", 0.333, 0.4522, 0.8526], ["Pr", 0.9855, 0.8214, 0.5112], ["Pr", 0.411, 0.3963, 0.522], ["Pr", 0.5989, 0.2915, 0.6468], ["O", 0.8357, 0.7766, 0.6351], ["O", 0.8543, 0.9048, 0.5658], ["Pr", 0.8668, 0.1415, 0.581], ["O", 0.0858, 0.4765, 0.4599], ["O", 0.6904, 0.1948, 0.9016], ["Pr", 0.8483, 0.7741, 0.915], ["O", 0.3469, 0.8898, 0.4526], ["O", 0.5242, 0.2401, 0.4984], ["O", 0.7273, 0.5927, 0.9562], ["O", 0.1525, 0.2261, 0.9759]]}, "definitions": "The barrier for holes is the channel's valence edge less the insulator's, and that for electrons is the insulator's conduction edge less the channel's. By our own rule, the glass's valence edge passes over one filled level for every 20 anions, which in oxides usually puts it 0.2 to 0.7 eV under the highest, and with nitrogen can put it further. Its conduction edge passes over up to as many empty levels that are spread over fewer than ten atoms.", "run_times": ["r²SCAN and HSE06 on the channel's crystal in our DFT code (8 atoms): 15 s on 16 vCPUs (AMD EPYC).", "melt, quench and vibrations of the glass with PET-MAD, 6 runs (99 atoms): 2,233 to 3,428 s each on 4 vCPUs (AMD EPYC).", "r²SCAN relaxation of the glass in our DFT code, 6 runs (99 atoms): 174 to 683 s each on 16 vCPUs (AMD EPYC, Intel Xeon).", "levels of the glass in our DFT code, once with HSE06 and twice with dielectric-dependent PBE0, 6 runs (99 atoms): 172 to 386 s each on 16 vCPUs (AMD EPYC, Intel Xeon).", "melt and quench of the insulator on the channel with PET-MAD, 10 runs (221 atoms): 524 to 1,483 s each on 16 vCPUs (AMD EPYC, Intel Xeon).", "r²SCAN relaxation of the stack in our DFT code, 10 runs (221 atoms): 180 to 525 s each on 16 vCPUs (AMD EPYC, Intel Xeon)."]}